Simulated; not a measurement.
{"step": "W(CH2)(CH3)* → W(CH3)* + CH2*", "face": "W(110)", "about": "Part of a network of reactions for the thermal atomic layer deposition of W on itself. The slab was cut from the crystal at rev-vdW-DF2's lattice (a = 3.172 Å), and is 6.7 Å thick, with its lowest 50% of atoms held. In rev-vdW-DF2's tests of this slab with Cl, CO and an adatom, a finer k-mesh than the energies' moved an energy of adsorption by up to 0.04 eV (2.1%), a wider cell (where the site was the same) by 0.010 eV (0.5%), and more held layers by 0.02 eV (0.8%), where the percentages are of those energies' mean size.", "method": "Plane-wave PAW DFT in our DFT code. rev-vdW-DF2 made the structures and vibrations, from starts that learned potentials proposed, and r²SCAN+rVV10, optB88-vdW and RPBE are single points on those structures. optB88-vdW is close kin to rev-vdW-DF2, so their agreement shows little, and RPBE has no dispersion, so it binds large fragments too weakly. A star marks what is adsorbed. Each fragment is alone in its cell on a clean face, where a film that grows is crowded and rough. Energies are electronic, with no zero-point energy unless they say so. The slab is W64, with its lowest 32 atoms held, in a cell of 1.14 nm² by 25 Å, with a dipole correction. Its k-mesh is 3×3 for structures and 3×3 for energies, which are extrapolated from a Gaussian smearing of 0.2 eV. Each energy had a search for lower electronic states. rev-vdW-DF2's also tested for a magnet, and the other methods have spin only where it found one. Wavenumbers are with the slab held still, so by the reduced mass the stretch of a bond to one of its atoms is too low, by up to about half where that atom is much the lighter. Reactants and products are each at their lowest found, and apart, from runs that aren't among those timed here. Atoms count as bonded within 1.22 times the sum of their covalent radii plus 0.1 Å, and hollows of different stacking aren't told apart.", "search": "The learned potential PET-MAD began 18 scans and 40 guesses with the bonds half made, and refined the lowest, which it also tried at 24 other places. Another learned potential climbed from 32 copies of the lowest tops. DFT tried 4 of the lowest paths, and a lower one may exist. Moves between sites and conformers are taken to be faster than the step. One calculator jumped between all these structures, which is the likely cause of any warning on its trajectory's energy.", "known_errors": ["Against 15 barriers of small molecules on Ru, Rh, Ir and NiAl, derived from measurements (three are those of functionals that match molecular beams, one of them RPBE), the mean absolute error was 0.41 eV (46% of the mean size) in rev-vdW-DF2, 0.50 (55%) in r²SCAN+rVV10, 0.35 (39%) in optB88-vdW and 0.16 (18%) in RPBE. On average rev-vdW-DF2 put the 7 from the gas 0.56 eV (77%) too low, the 5 splittings on the surface 0.29 eV (31%) too low and the 3 recombinations 0.28 eV (22%) too high. In rev-vdW-DF2, 29 differences between them of over 0.2 eV (0.87 on average) were 58% off, and 86% had the right sign. So rev-vdW-DF2 missed our pass mark (0.2 eV and 25%, with differences under 50% off and 85% right in sign). RPBE met it. Trends between faces are barely tested. No measured case had a halogen, a precursor or a large ligand, or was on Mo or a silicide.", "In all 26 whole reactions that were checked against tabulated enthalpies (of metal halides, carbonyls and RuO₄), all four methods put the way from the gaseous precursor to the film too far uphill, by a mean 1.6 to 1.9 eV a molecule (47% to 57% of the mean size). Their spread doesn't show this error, and how it's shared among the steps is unknown.", "A random 162 steps were searched again on PET-MAD alone, about three times as hard and from another seed. In rev-vdW-DF2 its top was over 0.1 eV lower (about 14% of a typical barrier) in 24, and that much higher in 11. Only 10 of the lower ones were converged saddles that lead to the products, and those were at most 0.5 eV lower.", "As a test of the program alone, VASP made r²SCAN+rVV10 single points on the same structures for 1099 steps of smaller fragments without spin. Its barriers differed from our DFT code's by a mean 0.004 eV (0.6% of their mean size), and by at most 0.03."], "outcome": "The top is a saddle that was converged on DFT's forces, with a negative curvature along its mode. DFT relaxations from its two sides gave the structures before and after it. Those could stop at 0.05 eV/Å, so either may be a shelf and no true minimum.", "top_above_the_reactants_eV": {"rev-vdW-DF2": 0.59, "r²SCAN+rVV10": 0.58, "optB88-vdW": 0.51, "RPBE": 0.35, "range": "0.24 eV, 47% of their mean size (0.08 eV without RPBE)"}, "reaction_energy_eV": {"rev-vdW-DF2": 0.05, "r²SCAN+rVV10": 0.03, "optB88-vdW": -0.04, "RPBE": -0.25, "range": "0.30 eV, of values near zero (0.09 eV without RPBE)", "signs": "differ"}, "rates": {"about": "By transition-state theory, at kT/h over the highest in free energy of the top and the two sides, with no tunnelling, diffusion or count of equivalent paths. Where two fragments meet, a constant is per site, and is to be multiplied by both coverages. The adsorbate's atoms vibrate harmonically on a rigid slab, with imaginary modes and those under 50 cm⁻¹ raised to that, which understates the entropy of what is loosely bound.", "°C": [200, 300, 400], "forward": {"rev-vdW-DF2_zero_point_change_to_the_top_eV": -0.02, "rev-vdW-DF2_prefactor_over_the_top_at_300_°C_per_s": "1.6e+14", "log10_rate_constant_per_s": {"rev-vdW-DF2": [8.0, 9.2, 10.0], "r²SCAN+rVV10": [8.1, 9.3, 10.1], "optB88-vdW": [8.9, 9.9, 10.6], "RPBE": [10.6, 11.3, 11.8], "range": [2.6, 2.1, 1.8], "range_without_RPBE": [0.9, 0.7, 0.6]}}, "backward": {"rev-vdW-DF2_zero_point_change_to_the_top_eV": -0.02, "rev-vdW-DF2_prefactor_over_the_top_at_300_°C_per_s": "4.2e+12", "log10_rate_constant_per_s": {"rev-vdW-DF2": [7.1, 8.1, 8.8], "r²SCAN+rVV10": [7.0, 8.0, 8.7], "optB88-vdW": [7.0, 8.0, 8.7], "RPBE": [6.5, 7.6, 8.4], "range": [0.6, 0.5, 0.4], "range_without_RPBE": [0.1, 0.1, 0.1]}}}, "in_rev-vdW-DF2": {"apart": {"W(CH2)(CH3)*": "W to 4 W; C to 3 W; H to 1 W (×2); C to 1 W", "W(CH3)*": "W to 4 W", "CH2*": "C to 3 W; H to 1 W"}, "along_the_path": {"before": {"eV_against_the_top_on_the_structures_mesh": -0.44, "parting_W1–C2_Å": 2.25, "bonded": "W to 4 W; C to 3 W; H to 1 W"}, "top": {"eV_against_the_top_on_the_structures_mesh": 0.0, "parting_W1–C2_Å": 2.98, "bonded": "W to 4 W; C to 3 W; H to 1 W"}, "after": {"eV_against_the_top_on_the_structures_mesh": -0.43, "parting_W1–C2_Å": 3.48, "bonded": "W to 4 W; C to 3 W; H to 1 W"}}, "at_the_top": {"bonds_to_the_slab_Å": {"W1–W(s)": [2.5, 2.56, 2.65, 3.09], "C2–W(s)": [2.19, 2.23, 2.65], "H4–W(s)": [2.0]}, "own_bonds_Å": {"C2–H3": 1.1, "C2–H4": 1.17, "W1–C5": 2.12, "C5–H6": 1.1, "C5–H7": 1.11, "C5–H8": 1.1}, "bader_charge_e": -0.81, "bader_charges_e": {"W1": 0.4, "C2": -0.87, "H3": 0.08, "H4": -0.01, "C5": -0.44, "H6": 0.02, "H7": -0.01, "H8": 0.02}, "work_function_eV": {"clean": 5.02, "with_it": 4.59}, "d_band_centre_of_the_bonded_atoms_when_clean_eV": 0.0, "largest_move_of_a_slab_atom_Å": 0.15, "wavenumbers_cm-1": "155i 28 57 82 122 132 166 296 321 405 471 475 527 549 748 1109 1339 1363 1398 2231 2839 2958 2960 3016", "structure_Å": "W1 0.00 0.00 1.94; C2 -2.95 0.12 1.52; H3 -3.02 0.57 2.52; H4 -3.09 -1.01 1.82; C5 1.11 -0.19 3.74; H6 1.15 -1.22 4.12; H7 0.50 0.42 4.45; H8 2.12 0.23 3.73; W(s) 1.55 -1.16 0.14; W(s) 0.72 1.44 0.02; W(s) -1.16 -1.25 0.03; W(s) -1.99 1.43 0.06; W(s) -3.93 -1.20 0.01; W(s) -4.77 1.39 0.07"}}, "run_times": ["a search for a fragment's poses with the learned potential PET-MAD (72 atoms): 289 s on 16 vCPUs (AMD EPYC).", "a search for a step's saddles with the learned potential PET-MAD (72 atoms): 1,133 s on 16 vCPUs (AMD EPYC).", "rev-vdW-DF2 search for a saddle and its ends in our DFT code, with the learned potential PET-MAD choosing the steps, 4 runs (72 atoms): 697 to 3,889 s each on 16 vCPUs (AMD EPYC, Intel Xeon).", "rev-vdW-DF2 relaxation of a slab in our DFT code (64 atoms): 78 s on 16 vCPUs (Intel Xeon).", "rev-vdW-DF2 single point on a slab in our DFT code, with a search for lower electronic states, 3 runs (64 to 72 atoms): 122 to 1,057 s each on 16 vCPUs (AMD EPYC, Intel Xeon).", "r²SCAN+rVV10 single point on a slab in our DFT code, with a search for lower electronic states, 2 runs (64 to 72 atoms): 151 to 201 s each on 16 vCPUs (AMD EPYC).", "optB88-vdW single point on a slab in our DFT code, with a search for lower electronic states, 2 runs (64 to 72 atoms): 45 to 55 s each on 16 vCPUs (AMD EPYC).", "RPBE single point on a slab in our DFT code, with a search for lower electronic states, 2 runs (64 to 72 atoms): 29 to 146 s each on 16 vCPUs (AMD EPYC, Intel Xeon).", "searches for saddles and their ends with a learned potential, and not DFT (72 atoms): 29 s on one shared H100.", "rev-vdW-DF2 force constants of an adsorbate by finite differences in our DFT code, 2 runs (72 atoms): 1,443 to 2,116 s each on 16 vCPUs (Intel Xeon)."]}